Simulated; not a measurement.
{"formula": "CuMgSi2O6", "space_group": "C2/c", "property": "electric field gradients and quadrupole couplings", "method": {"name": "r²SCAN+U (U = 3 eV on Cu)", "program": "dft", "known_error": "In our tests on 74 crystals, none a known magnet or with a U, 83 quadrupole couplings lay typically 10% from the measured ones, but small ones can be far off, and in four salts with nearly degenerate d orbitals Fe's Mössbauer splittings were mostly 1.6 to 3 times too large."}, "notes": ["The gradients are for atoms at rest. Vzz is the tensor's principal value of largest size. A coupling is the size of eQVzz/h, for the isotope's tabulated quadrupole moment Q (Stone, IAEA, INDC(NDS)-0833, 2021). A site's number counts its element's sites in the structure's order.", "The gradients are those of the magnetic state, whose order, uneven filling of the orbitals or slight distortion can give a site a gradient or an asymmetry that the structure's symmetry forbids. Where it makes a site's atoms differ, the largest is given. An NQR line leaves out the hyperfine field of that order, which would split it.", "The remaining notes are on the crystal's structure and ground state.", "In our tests on ten oxides and oxychlorides of divalent Cu, the gap in r²SCAN with a U missed measured ones by 0.4 eV on average, and was from 1.0 too narrow to 0.4 too wide.", "r²SCAN+U can choose the wrong magnetic order, or give one to a crystal that really has none."], "caution": "Some of these results are doubtful; see the notes after them.", "structure": {"cell": {"a": 9.465, "b": 9.081, "c": 4.941, "beta": 104.17}, "sites": [["Cu", "4e", 0, 0.099, 0.25], ["Mg", "4e", 0, 0.7322, 0.25], ["Si", "8f", 0.2029, 0.4106, 0.2951], ["O", "8f", 0.1195, 0.0972, 0.6281], ["O", "8f", 0.1225, 0.272, 0.133], ["O", "8f", 0.1515, 0.4431, 0.5886]], "relaxed_in": "r²SCAN+U (U = 3 eV on Cu)", "starting_structure": "a calculated one from the Alexandria database"}, "values": {"sites": {"Cu": {"Vzz_1e21_V_per_m2": 23.6, "asymmetry": 0.19, "Vzz_axis": "towards a neighbouring O", "isotope": "63Cu", "quadrupole_coupling_size_MHz": 126, "highest_NQR_line_MHz": 63.2}, "Mg": {"Vzz_1e21_V_per_m2": -3.63, "asymmetry": 0.08, "isotope": "25Mg", "quadrupole_coupling_size_MHz": 17.4, "highest_NQR_line_MHz": 5.23}, "Si": {"Vzz_1e21_V_per_m2": -3.73, "asymmetry": 0.43}, "O1": {"Vzz_1e21_V_per_m2": 5.58, "asymmetry": 0.36, "isotope": "17O", "quadrupole_coupling_size_MHz": 3.46, "highest_NQR_line_MHz": 1.01}, "O2": {"Vzz_1e21_V_per_m2": 5.96, "asymmetry": 0.72, "isotope": "17O", "quadrupole_coupling_size_MHz": 3.69, "highest_NQR_line_MHz": 1.02}, "O3": {"Vzz_1e21_V_per_m2": 7.63, "asymmetry": 0.98, "isotope": "17O", "quadrupole_coupling_size_MHz": 4.72, "highest_NQR_line_MHz": 1.25}}}, "ground_state": {"method": "r²SCAN+U", "program": "dft", "energy_above_hull_meV_per_atom": 47, "magnetic_order": "antiferromagnetic"}, "notes_on_the_results": {"notes": ["By Löwdin's projections, Cu's d orbitals hold 9.23 electrons, and dxy + dx²−y² − (dxz + dyz)/2 − dz² is +0.73, with z along the axis of Vzz. These counts move charge from anions to cations, so they compare only between sites with like neighbours, and to about 0.03 electron. A positive imbalance makes Vzz more positive, but uneven p orbitals, which aren't counted, often outweigh it.", "Where the asymmetry is near 1, Vzz's sign and axis say little.", "The remaining notes are on the crystal's structure and ground state.", "The crystal's relaxation moved far from the starting structure.", "Another structure of this formula, one from the Materials Project in space group Pbca, lies 39 meV per atom below the crystal.", "The electrons with a U may settle in several states, and this is the lowest that a search found in this cell."]}, "run_times": {"this_property": ["r²SCAN+U single point with electric field gradients (40 atoms, 96 k-points, spin-polarised): 19 s on 16 vCPUs (AMD EPYC).", "r²SCAN+U single point (40 atoms, 96 k-points, spin-polarised): 52 s on 16 vCPUs (Intel Xeon).", "Together these used 19 vCPU-minutes."]}}